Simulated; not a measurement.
{"formula": "Rb4PaU3S8", "space_group": "R-3m", "property": "electric field gradients and quadrupole couplings", "method": {"name": "r²SCAN+rVV10", "program": "dft", "known_error": "In our tests on 74 crystals, none a known magnet or with a U, 83 quadrupole couplings lay typically 10% from the measured ones, but small ones can be far off, and in four salts with nearly degenerate d orbitals Fe's Mössbauer splittings were mostly 1.6 to 3 times too large."}, "notes": ["The gradients are for atoms at rest. Vzz is the tensor's principal value of largest size. A coupling is the size of eQVzz/h, for the isotope's tabulated quadrupole moment Q (Stone, IAEA, INDC(NDS)-0833, 2021). A site's number counts its element's sites in the structure's order.", "Spin–orbit coupling is left out, which can move the gradients at and beside Pa and U. In our tests it moved some heavy elements' by next to nothing, and Bi's in Bi₂Se₃ by over half.", "The gradients are those of the magnetic state, whose order, uneven filling of the orbitals or slight distortion can give a site a gradient or an asymmetry that the structure's symmetry forbids. Where it makes a site's atoms differ, the largest is given. An NQR line leaves out the hyperfine field of that order, which would split it.", "The remaining notes are on the crystal's structure and ground state.", "Few compounds of Pa have been made, so a missing competing phase is likelier than usual.", "A partly filled 5f shell has several states in r²SCAN, and a calculation can end in one that is up to 0.1 eV per atom above the lowest, with another gap and another ranking of the magnetic orders.", "The ground state's moments on protactinium and uranium are the spins alone, without the orbital moments that spin–orbit coupling brings. The real moments on protactinium and uranium, and their order, may be quite different, or they may vanish.", "r²SCAN puts the filled 5f levels of protactinium and uranium too high and the empty ones too low, which can close a gap.", "r²SCAN+rVV10 can give a metal moments that are too large, or that the real one lacks, and can choose the wrong order."], "caution": "Some of these results are doubtful; see the notes after them.", "values": {"sites": {"Rb1": {"Vzz_1e21_V_per_m2": -6.09, "asymmetry": 0.0, "Vzz_axis": "along c", "isotope": "87Rb", "quadrupole_coupling_size_MHz": 19.7, "highest_NQR_line_MHz": 9.83}, "Rb2": {"Vzz_1e21_V_per_m2": -6.43, "asymmetry": 0.07, "Vzz_axis": "along c", "isotope": "87Rb", "quadrupole_coupling_size_MHz": 20.8, "highest_NQR_line_MHz": 10.4}, "Pa": {"Vzz_1e21_V_per_m2": null}, "U": {"Vzz_1e21_V_per_m2": null}, "S1": {"Vzz_1e21_V_per_m2": 0.04}, "S2": {"Vzz_1e21_V_per_m2": 0.26, "asymmetry": 0.12, "isotope": "33S", "quadrupole_coupling_size_MHz": 0.43, "highest_NQR_line_MHz": 0.216}}}, "structure": {"cell": {"a": 8.147, "c": 23.198}, "sites": [["Rb", "3a", 0, 0, 0], ["Rb", "9e", 0.5, 0, 0], ["Pa", "3b", 0, 0, 0.5], ["U", "9d", 0.5, 0, 0.5], ["S", "6c", 0, 0, 0.234], ["S", "18h", 0.1645, 0.8355, 0.5667]], "relaxed_in": "r²SCAN+rVV10", "starting_structure": "a calculated one from the Alexandria database"}, "ground_state": {"method": "r²SCAN+rVV10", "program": "dft", "energy_above_hull_meV_per_atom": 12, "magnetic_order": "antiferromagnetic", "kind_of_order_is_decided_in_this_method": false}, "notes_on_the_results": {"notes": ["In 10²¹ V/m², Vzz comes out as +1.02 (asymmetry 0.00) at Pa and +8.38 (asymmetry 0.35) at U. That isn't given as a value, since the f shell may be partly filled, and this calculation can't be relied on for which of its orbitals are filled.", "At S1 and S2, a coarser mesh of k-points may change the gradient by up to a quarter, or by 0.04 × 10²¹ V/m² where it is small.", "At S1 the asymmetry comes out as 0.00, and 33S's coupling and highest NQR line as 0.06 and 0.03 MHz. Only Vzz is given as a value, and it shows only that the gradient is near zero, since in a metal so small a one may be mostly the k-mesh's noise.", "The remaining notes are on the crystal's structure and ground state.", "The magnetic order is undecided, since the lowest states are too close to rank with confidence.", "Spin–orbit coupling takes the ground state's density of states at the Fermi level from 0.39 to 0.53 per eV per atom."]}, "run_times": {"this_property": ["r²SCAN+rVV10 single point with electric field gradients, 2 runs (32 atoms, spin-polarised): 6.9 min (64 k-points) and 9.2 min (196 k-points) on 16 vCPUs (Intel Xeon)."]}}